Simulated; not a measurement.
{"formula": "Li2Cu3SbO8", "space_group": "R-3", "property": "Mössbauer parameters", "of": {"nucleus": "121Sb"}, "method": {"name": "r²SCAN", "program": "dft", "known_error": "In our tests its isomer shifts missed 16 measured ones by 0.5 mm/s on average, and its quadrupole couplings missed 83 measured ones of various elements, three of them Sb's, by 10% in the median."}, "notes": ["The parameters are for atoms at rest. Velocities are for the γ ray of 37.13 keV. The coupling is eQVzz, for the ground level's tabulated quadrupole moment Q of −543 mb (Stone, IAEA, INDC(NDS)-0833, 2021).", "The isomer shift is against InSb, from the density at the nucleus by a straight line that is fitted to the measured shifts of 16 sites. In our tests that line put InSb itself at +0.47 mm/s, and not at zero. How well it ranks similar crystals hasn't been tested.", "Spin–orbit coupling is left out, which can move the gradients at and beside Sb. In our tests it moved some heavy elements' by next to nothing, and Bi's in Bi₂Se₃ by over half.", "The remaining notes are on the crystal's structure and ground state.", "In our tests on oxides and fluorides of Cu or Ag that is beyond divalent, the gap in r²SCAN was typically 45 to 65% narrower than HSE06's, which may itself be too wide."], "values": {"sites": {"Sb": {"isomer_shift_mm_per_s": 7.65, "quadrupole_coupling_mm_per_s": 0.78, "Vzz_1e21_V_per_m2": -1.77, "asymmetry": 0, "Vzz_axis": "along c"}}}, "structure": {"cell": {"a": 5.904, "c": 15.13}, "sites": [["Li", "6c", 0, 0, 0.3679], ["Cu", "9d", 0.5, 0, 0.5], ["Sb", "3a", 0, 0, 0], ["O", "6c", 0, 0, 0.2141], ["O", "18f", 0.0298, 0.4352, 0.7427]], "relaxed_in": "r²SCAN", "starting_structure": "a calculated one, made by putting other elements into a structure from the Materials Project or the Crystallography Open Database and relaxing it with the learned potential PET-OMat"}, "ground_state": {"method": "r²SCAN", "program": "dft", "energy_above_hull_meV_per_atom": 35, "magnetic_order": "none"}, "notes_on_the_results": {"notes": ["By Löwdin's projections, Sb's valence shell holds 1.00 s and 1.82 p electrons, of which the p orbital along the axis of Vzz holds 0.62 electrons, and the two across it 0.60 each on average. These counts move charge from anions to cations, so they compare only between sites with like neighbours, and to about 0.03 electron. In our tests an imbalance of under 0.2 electron followed the gradient poorly. In a few test crystals an s electron was worth about −19 mm/s of shift, and a p electron +1."]}, "run_times": {"this_property": ["r²SCAN single point with electric field gradients (14 atoms, 320 k-points): 27 s on 4 vCPUs (Intel Xeon).", "r²SCAN single point (14 atoms, 320 k-points): 38 s on 4 vCPUs (Intel Xeon).", "Together these used 4.3 vCPU-minutes."]}}